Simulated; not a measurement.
{"formula": "Ca2Si", "space_group": "Pnma", "property": "point defect", "of": {"defect": "Li on Ca's site", "site": ["Ca", "4c", 0.1537, 0.25, 0.5751]}, "method": {"name": "r²SCAN supercell at one k-point, searched from several starting structures in PBEsol, corrected for its size, and set against HSE06's band edges", "program": "VASP 6.6.1, with our DFT code for the band edges and the permittivity, and pydefect 0.10.1 for the correction", "known_error": "Twenty-four acceptors' levels were 0.26 eV from measured ones on average, and mostly too deep; formation energies were 0.5 eV off for Schottky and Frenkel pairs, nearly all in halides, and a like calculation of neutral oxygen vacancies was 0.8 eV off."}, "notes": ["Only the nearest neighbours are listed, so longer bonds may be left out."], "caution": "Some of these results are doubtful; see the notes after them.", "values": {"host_band_gap_eV": 0.71, "stable_charges": [0, -1], "transition_levels": [{"charges": "0/-1", "above_valence_band_eV": 0.01, "below_conduction_band_eV": 0.7, "kind": "shallow acceptor"}], "formation_energy_with_fermi_level_at_valence_band_top_eV": {"0": 0.67, "-1": 0.68}, "formation_energy_with_fermi_level_in_mid_gap_eV": 0.32, "growth_for_these_energies": {"favours_the_defect": "most", "chemical_potentials_from_elements_at_0_K_eV": {"Li": -0.15, "Ca": -0.39}, "in_equilibrium_with": ["solid Ca₅Si₃ from the Materials Project", "solid Li₂CaSi (structure by analogy)"]}}, "structure": {"cell": {"a": 7.619, "b": 4.815, "c": 9.007}, "sites": [["Ca", "4c", 0.0194, 0.25, 0.1776], ["Ca", "4c", 0.1537, 0.25, 0.5751], ["Si", "4c", 0.2534, 0.25, 0.8958]], "relaxed_in": "r²SCAN", "starting_structure": "a calculated one from the Materials Project"}, "ground_state": {"method": "r²SCAN", "program": "our DFT code", "energy_above_hull_meV_per_atom": 0, "magnetic_order": "none"}, "notes_on_the_results": {"notes": ["Charges from +1 to −1 were calculated, in a supercell of 48 atoms whose images lie 11.8 Å apart. There, at one mean-value k-point, away from Γ, VASP relaxed nine defect structures with PBEsol, and then, with r²SCAN, the best at each charge that the defect held. A relaxation stops, often at its first step in the second functional, once it is predicted to gain under 4 meV more in the first or 8 meV in the second, and that gain is counted. One that runs out of steps may have up to 50 meV left. The size correction (after Kumagai and Oba) uses a static permittivity of 23 to 27 by axis, from our DFT code's perturbation theory with r²SCAN. That functional gives this crystal a direct gap of only 0.54 eV, so the permittivity is a rough one, from a coarse k-mesh that avoids the points of high symmetry. Of two sites it is on the one that is lowest at a charge of −1, by 0.26 eV in PBEsol. Its other charges were started only there, and on another site its levels may differ.", "Aligned by the mean electrostatic potential, HSE06's valence-band top lies 0.10 eV below r²SCAN's, and its conduction-band bottom 0.07 eV above r²SCAN's, whose gap is 0.54 eV with the supercell's settings. Unless it is said below, a deep level stays put while those edges move, so its depth changes by that edge's shift.", "The level (0/−1) is shallow: no deeper state of its hole was found by a search that began in PBEsol, and a hydrogen-like model with a calculated band mass of 0.48 free-electron masses binds it by roughly 0.011 eV.", "At a charge of −1, it has 4 Si at 2.93 to 3.05 Å and 8 Ca at 3.37 to 3.52 Å, where Ca had 4 Si at 2.98 to 3.06 Å and 7 Ca at 3.54 to 3.62 Å.", "With the Fermi level less than 0.03 eV below the conduction-band bottom its energy is below zero, so it would form until it had pushed the Fermi level back.", "The remaining notes are on the crystal's structure and ground state.", "At its size, the gap in r²SCAN is typically 20 to 40% too narrow, by our tests, and can be under half the real one."]}, "run_times": {"this_property": ["Our DFT code, r²SCAN single point (12 atoms, 45 k-points): 7 s on 4 vCPUs (AMD EPYC).", "Our DFT code, HSE06 single point with band energies (12 atoms, 54 k-points, bands at 2 k-points): 88 s on 16 vCPUs (AMD EPYC).", "Our DFT code, r²SCAN single point with band energies (12 atoms, 72 k-points, bands at 4 k-points): 14 s on 4 vCPUs (AMD EPYC).", "Our DFT code, r²SCAN DFPT permittivity and Born charges with their ground state (12 atoms, 45 k-points): 2.3 min on 16 vCPUs (AMD EPYC).", "Our DFT code, r²SCAN DFPT Γ-point phonons with their ground state (12 atoms, 45 k-points): 6.8 min on 16 vCPUs (AMD EPYC).", "pydefect, finite-size charge corrections, 8 runs: 2 to 3 s each on 4 vCPUs, summing to 19 s.", "Its runs, timed or not, include those on the perfect crystal, and any on an element, but not those behind its hull of competing phases."]}}